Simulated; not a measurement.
{"formula": "ZrNiPt2", "space_group": "P4/mmm", "property": "relaxed structure and formation energy", "method": {"name": "r²SCAN", "program": "our DFT code", "known_error": "On alloys and other crystals with few anions or none in our tests, it missed measured formation enthalpies by 0.05 eV per atom and volumes by 1.5% on average. Its competing phases and elements may have used one too. Put on one zero, their energies agreed within 0.13 meV per atom in nine of ten, but about one magnetic run in fifty ended in another state."}, "notes": ["A learned potential took the relaxation's first steps, and DFT finished it. No distortion of lower symmetry was looked for, except any that an order of spins or orbitals brings, so the crystal may be unstable against one.", "The values with spin–orbit coupling rest on a further run, with no atom moved. All the others leave it out. In our tests on six compounds, our DFT code and VASP differed by 0.01 eV per atom on average in the coupling's effect on the formation energy.", "The hull is built from a list of measured and predicted phases of these elements, in the same method. Most of those were relaxed by a learned potential and then loosely by DFT, which in a few left the potential's cell as it was.", "In our tests the cohesive energies of 22 transition metals missed by 0.4 eV per atom on average, and a compound carries its elements' errors in proportion.", "The states at the Fermi level are averaged over about 0.1 eV.", "The formation energy is relative to ω-Zr (lower in r²SCAN than its usual form), ferromagnetic fcc Ni and fcc Pt."], "values": {"formation_energy_eV_per_atom": -0.911, "energy_above_hull_meV_per_atom": 24, "cohesive_energy_eV_per_atom": 6.34, "band_gap_eV": 0.0, "states_at_fermi_level_per_eV_per_atom": 0.18, "unenhanced_sommerfeld_coefficient_mJ_per_K2_per_mol_of_atoms": 0.43, "density_g_per_cm3": 14.72, "volume_Å3_per_atom": 15.23, "magnetic_order": "none", "formation_energy_with_spin_orbit_eV_per_atom": -0.894, "band_gap_with_spin_orbit_eV": 0.0, "states_at_fermi_level_with_spin_orbit_per_eV_per_atom": 0.15, "dimensions_of_bonding": 3, "is_polar": false, "nearest_neighbours_Å": {"Ni–Pt": 2.78, "Zr–Pt": 2.78}, "neighbours": {"Zr": "8 Pt at 2.78 Å and 4 Ni at 2.79 Å [cuboctahedron]", "Ni": "8 Pt at 2.78 Å and 4 Zr at 2.79 Å [cuboctahedron]", "Pt": "4 Zr at 2.78 Å, 4 Ni at 2.78 Å and 4 Pt at 2.79 Å [cuboctahedron]"}, "shortest_distances_of_other_pairs_Å": {"Zr–Zr": 3.9, "Ni–Ni": 3.9}, "lowest_mixture_of_other_formulas": [{"formula": "ZrPt3", "space_group": "P6_3/mmc", "share_of_atoms": 0.5, "formation_energy_eV_per_atom": -1.119, "structure_is_from": "the Materials Project"}, {"formula": "ZrNi2Pt", "space_group": "Cmcm", "share_of_atoms": 0.5, "formation_energy_eV_per_atom": -0.709, "structure_is_by_analogy": true}], "energy_above_that_mixture_meV_per_atom": 3}, "structure": {"cell": {"a": 3.951, "c": 3.902}, "sites": [["Zr", "1a", 0, 0, 0], ["Ni", "1c", 0.5, 0.5, 0], ["Pt", "2e", 0, 0.5, 0.5]], "relaxed_in": "r²SCAN", "before_relaxation": {"source": "a calculated one from the Open Quantum Materials Database", "space_group": "P4/mmm", "cell": {"a": 3.991, "c": 3.937}, "sites": [["Zr", "1a", 0, 0, 0], ["Ni", "1c", 0.5, 0.5, 0], ["Pt", "2e", 0, 0.5, 0.5]]}}, "notes_on_the_results": {"notes": ["The crystal lies 24 meV per atom above another structure of this formula, one from our own calculations in space group Cmcm. That structure has a formation energy of −0.935 eV per atom and 15.2 Å³ per atom, and is listed with 16 atoms in its primitive cell. On its own mesh of k-points, that structure's gap is zero in r²SCAN.", "The relaxed crystal is itself among the listed phases, one from OQMD.", "No lower state came from starting with parallel spins.", "Its electrons could fill whole bands, but these overlap the next by at least 1.95 eV."]}, "run_times": {"relaxation_and_ground_state": ["The learned potential PET-OMat, first guess at the structure, which DFT may not use (4 atoms): 11 s on 4 vCPUs (AMD EPYC).", "Our DFT code, r²SCAN single point, 4 runs (4 atoms): from 6 s (128 k-points, spin-polarised) to 8 s (500 k-points, spin-polarised, light settings) on 4 vCPUs (AMD EPYC), summing to 30 s.", "Our DFT code, r²SCAN relaxation (4 atoms, 588 k-points, 5 steps): 13 s on 4 vCPUs (AMD EPYC).", "Our DFT code, r²SCAN relaxation (4 atoms, 3,528 k-points, 4 steps): 10 s on 16 vCPUs (AMD EPYC).", "Our DFT code, r²SCAN single point with band energies (4 atoms, 686 k-points, bands at 326 k-points): 20 s on 4 vCPUs (AMD EPYC).", "Our DFT code, r²SCAN single point with density of states (4 atoms, 2,304 k-points): 14 s on 4 vCPUs (AMD EPYC).", "Our DFT code, r²SCAN+SOC single point with density of states (4 atoms, 2,304 k-points): 15 s on 16 vCPUs (AMD EPYC).", "Together these used 13 vCPU-minutes."]}}